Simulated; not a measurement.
{"series": "On fluorinated monoclinic HfO₂(-111), with 18.3 F per nm², one Hf atom takes one tfac after another", "what_changes": "their number", "about": "These values are gathered from the members' own records, and the series may have further members that aren't given here. A pair of members is compared in the methods that have both. The methods disagree on it if two put it in opposite orders, each by more than any stated margin, and it's otherwise too close to tell if one is within that margin. Signs are counted likewise. A percentage is null where the mean size is within the margin. Agreement between methods doesn't show that they're right.", "quantities": [{"quantity": "the energy to take up the last ligand from its acid, in eV", "methods_and_checks": ["A model of a step in thermal atomic layer etching. Materials and reagents are varied systematically, so this pair needn't be a known or workable etch. Each value is the energy of its equation's right side less the left, so a large positive one is a very unfavourable step. What isn't in square brackets is a gas. Each gas is the one written molecule, though some would condense or form dimers, as those of Al and Ga do strongly. Plane-wave PAW DFT, with no zero-point terms. Learned potentials proposed the structures, r²SCAN+rVV10 converged them, and any other method is a single point on those. RPBE has no dispersion term, so can put a state that dispersion binds, as it does a large adsorbed molecule, far too high. This sort missed our check against the temperatures at which chlorosilanes and TiCl₄ begin to etch fluoride powders, which tests only an order. Over 17 cases, the energy of an atom's whole removal from one flat face in r²SCAN+rVV10 put 28 of 38 like pairs (74%) in the measured order, where the mark was 75% and chance gives 50%. Those cases rest on seven slabs, and no other ligand or sort of surface was tested. With two or more ligands on the atom, one search alone can miss a far lower form. "], "members": [{"member": "1", "note": "[surface] + Htfac → [Hf with 1 tfac] + HF. It starts from a rebuilt surface, 1.19 eV below the prepared one in r²SCAN+rVV10, in which the Hf atom has already come out onto the surface, 6.3 Å from its site, and has 6 F as neighbours. An O and an F have also traded sites 8 Å from that atom, which gives 0.2 eV of that gain. With 1 tfac, 1 of the surface's own O has changed site. That state's energy includes this, on which the methods can differ much. tfac is trifluoroacetylacetonate. The whole face can rebuild to a lower form. Its own record lists a doubt.", "r²SCAN+rVV10": -0.91, "HSE06-D3(BJ)": -0.84, "rev-vdW-DF2": -0.51, "RPBE": 0.93, "ωB97M-V": -1.02}, {"member": "2", "note": "[Hf with 1 tfac] + Htfac → [Hf with 2 tfac] + HF. It starts from a rebuilt surface, 1.19 eV below the prepared one in r²SCAN+rVV10, in which the Hf atom has already come out onto the surface, 6.3 Å from its site, and has 6 F as neighbours. An O and an F have also traded sites 8 Å from that atom, which gives 0.2 eV of that gain. With 1 tfac, 1 of the surface's own O has changed site. That state's energy includes this, on which the methods can differ much. With 2 tfac, 1 of the surface's own O has changed site. That state's energy includes this, on which the methods can differ much. tfac is trifluoroacetylacetonate. The whole face can rebuild to a lower form. Its own record lists a doubt.", "r²SCAN+rVV10": -0.62, "HSE06-D3(BJ)": -0.65, "rev-vdW-DF2": -0.45, "RPBE": 0.36, "ωB97M-V": -0.74}, {"member": "3", "note": "[Hf with 2 tfac] + Htfac → [Hf with 3 tfac] + HF. It starts from a rebuilt surface, 1.19 eV below the prepared one in r²SCAN+rVV10, in which the Hf atom has already come out onto the surface, 6.3 Å from its site, and has 6 F as neighbours. An O and an F have also traded sites 8 Å from that atom, which gives 0.2 eV of that gain. With 2 tfac, 1 of the surface's own O has changed site. That state's energy includes this, on which the methods can differ much. With 3 tfac, 1 of the surface's own O has changed site. That state's energy includes this, on which the methods can differ much. With 3 tfac, the Hf atom has moved 6.6 Å from its place in the rebuilt surface. tfac is trifluoroacetylacetonate. The whole face can rebuild to a lower form. Its own record lists a doubt.", "r²SCAN+rVV10": 0.04, "HSE06-D3(BJ)": 0.0, "rev-vdW-DF2": 0.18, "RPBE": 1.06, "ωB97M-V": -0.02}, {"member": "4", "note": "[Hf with 3 tfac] + Htfac → [Hf with 4 tfac] + HF. It starts from a rebuilt surface, 1.19 eV below the prepared one in r²SCAN+rVV10, in which the Hf atom has already come out onto the surface, 6.3 Å from its site, and has 6 F as neighbours. An O and an F have also traded sites 8 Å from that atom, which gives 0.2 eV of that gain. With 3 tfac, 1 of the surface's own O has changed site. That state's energy includes this, on which the methods can differ much. With 3 tfac, the Hf atom has moved 6.6 Å from its place in the rebuilt surface. With 4 tfac, 1 of the surface's own O has changed site. That state's energy includes this, on which the methods can differ much. With 4 tfac, the Hf atom has moved 6.5 Å from its place in the rebuilt surface. With 4 tfac, a ligand is mainly bonded to a neighbouring Hf atom. tfac is trifluoroacetylacetonate. The whole face can rebuild to a lower form. Its own record lists a doubt.", "r²SCAN+rVV10": 0.42, "rev-vdW-DF2": 0.61, "ωB97M-V": 0.3}]}, {"quantity": "the energy for the atom to leave with its ligands, in eV", "methods_and_checks": ["A model of a step in thermal atomic layer etching. Materials and reagents are varied systematically, so this pair needn't be a known or workable etch. Each value is the energy of its equation's right side less the left, so a large positive one is a very unfavourable step. What isn't in square brackets is a gas. Each gas is the one written molecule, though some would condense or form dimers, as those of Al and Ga do strongly. Plane-wave PAW DFT, with no zero-point terms. Learned potentials proposed the structures, r²SCAN+rVV10 converged them, and any other method is a single point on those. RPBE has no dispersion term, so can put a state that dispersion binds, as it does a large adsorbed molecule, far too high. This sort missed our check against the temperatures at which chlorosilanes and TiCl₄ begin to etch fluoride powders, which tests only an order. Over 17 cases, the energy of an atom's whole removal from one flat face in r²SCAN+rVV10 put 28 of 38 like pairs (74%) in the measured order, where the mark was 75% and chance gives 50%. Those cases rest on seven slabs, and no other ligand or sort of surface was tested. With two or more ligands on the atom, one search alone can miss a far lower form. "], "members": [{"member": "1", "note": "[Hf with 1 tfac] → [vacancy] + HfF₃(tfac). It starts from a rebuilt surface, 1.19 eV below the prepared one in r²SCAN+rVV10, in which the Hf atom has already come out onto the surface, 6.3 Å from its site, and has 6 F as neighbours. An O and an F have also traded sites 8 Å from that atom, which gives 0.2 eV of that gain. With 1 tfac, 1 of the surface's own O has changed site. That state's energy includes this, on which the methods can differ much. The whole face can rebuild to a lower form. Its own record lists a doubt.", "r²SCAN+rVV10": 3.5, "HSE06-D3(BJ)": 3.25, "rev-vdW-DF2": 2.64, "RPBE": 0.26, "ωB97M-V": 3.62}, {"member": "2", "note": "[Hf with 2 tfac] → [vacancy] + HfF₂(tfac)₂. It starts from a rebuilt surface, 1.19 eV below the prepared one in r²SCAN+rVV10, in which the Hf atom has already come out onto the surface, 6.3 Å from its site, and has 6 F as neighbours. An O and an F have also traded sites 8 Å from that atom, which gives 0.2 eV of that gain. With 2 tfac, 1 of the surface's own O has changed site. That state's energy includes this, on which the methods can differ much. The whole face can rebuild to a lower form. Its own record lists a doubt.", "r²SCAN+rVV10": 3.76, "HSE06-D3(BJ)": 3.59, "rev-vdW-DF2": 2.84, "RPBE": 0.05, "ωB97M-V": 3.91}, {"member": "3", "note": "[Hf with 3 tfac] → [vacancy] + HfF(tfac)₃. It starts from a rebuilt surface, 1.19 eV below the prepared one in r²SCAN+rVV10, in which the Hf atom has already come out onto the surface, 6.3 Å from its site, and has 6 F as neighbours. An O and an F have also traded sites 8 Å from that atom, which gives 0.2 eV of that gain. With 3 tfac, 1 of the surface's own O has changed site. That state's energy includes this, on which the methods can differ much. With 3 tfac, the Hf atom has moved 6.6 Å from its place in the rebuilt surface. The whole face can rebuild to a lower form. Its own record lists a doubt.", "r²SCAN+rVV10": 3.8, "HSE06-D3(BJ)": 3.7, "rev-vdW-DF2": 2.84, "RPBE": -0.4, "ωB97M-V": 3.91}, {"member": "4", "note": "[Hf with 4 tfac] → [vacancy] + Hf(tfac)₄. It starts from a rebuilt surface, 1.19 eV below the prepared one in r²SCAN+rVV10, in which the Hf atom has already come out onto the surface, 6.3 Å from its site, and has 6 F as neighbours. An O and an F have also traded sites 8 Å from that atom, which gives 0.2 eV of that gain. With 4 tfac, 1 of the surface's own O has changed site. That state's energy includes this, on which the methods can differ much. With 4 tfac, the Hf atom has moved 6.5 Å from its place in the rebuilt surface. With 4 tfac, a ligand is mainly bonded to a neighbouring Hf atom. The whole face can rebuild to a lower form. Its own record lists a doubt.", "r²SCAN+rVV10": 3.5, "HSE06-D3(BJ)": 3.2, "rev-vdW-DF2": 2.44, "ωB97M-V": 3.6}]}, {"quantity": "the energy of the whole removal from this site, in eV", "methods_and_checks": ["A model of a step in thermal atomic layer etching. Materials and reagents are varied systematically, so this pair needn't be a known or workable etch. Each value is the energy of its equation's right side less the left, so a large positive one is a very unfavourable step. What isn't in square brackets is a gas. Each gas is the one written molecule, though some would condense or form dimers, as those of Al and Ga do strongly. Plane-wave PAW DFT, with no zero-point terms. Learned potentials proposed the structures, r²SCAN+rVV10 converged them, and any other method is a single point on those. RPBE has no dispersion term, so can put a state that dispersion binds, as it does a large adsorbed molecule, far too high. This sort missed our check against the temperatures at which chlorosilanes and TiCl₄ begin to etch fluoride powders, which tests only an order. Over 17 cases, the energy of an atom's whole removal from one flat face in r²SCAN+rVV10 put 28 of 38 like pairs (74%) in the measured order, where the mark was 75% and chance gives 50%. Those cases rest on seven slabs, and no other ligand or sort of surface was tested. With two or more ligands on the atom, one search alone can miss a far lower form. "], "members": [{"member": "1", "note": "[surface] + Htfac → [vacancy] + HfF₃(tfac) + HF. It starts from a rebuilt surface, 1.19 eV below the prepared one in r²SCAN+rVV10, in which the Hf atom has already come out onto the surface, 6.3 Å from its site, and has 6 F as neighbours. An O and an F have also traded sites 8 Å from that atom, which gives 0.2 eV of that gain. The whole face can rebuild to a lower form. Its own record lists a doubt.", "r²SCAN+rVV10": 2.6, "HSE06-D3(BJ)": 2.41, "rev-vdW-DF2": 2.13, "RPBE": 1.19, "ωB97M-V": 2.6}, {"member": "2", "note": "[surface] + 2 Htfac → [vacancy] + HfF₂(tfac)₂ + 2 HF. It starts from a rebuilt surface, 1.19 eV below the prepared one in r²SCAN+rVV10, in which the Hf atom has already come out onto the surface, 6.3 Å from its site, and has 6 F as neighbours. An O and an F have also traded sites 8 Å from that atom, which gives 0.2 eV of that gain. The whole face can rebuild to a lower form. Its own record lists a doubt.", "r²SCAN+rVV10": 2.23, "HSE06-D3(BJ)": 2.1, "rev-vdW-DF2": 1.88, "RPBE": 1.34, "ωB97M-V": 2.15}, {"member": "3", "note": "[surface] + 3 Htfac → [vacancy] + HfF(tfac)₃ + 3 HF. It starts from a rebuilt surface, 1.19 eV below the prepared one in r²SCAN+rVV10, in which the Hf atom has already come out onto the surface, 6.3 Å from its site, and has 6 F as neighbours. An O and an F have also traded sites 8 Å from that atom, which gives 0.2 eV of that gain. The whole face can rebuild to a lower form. Its own record lists a doubt.", "r²SCAN+rVV10": 2.3, "HSE06-D3(BJ)": 2.21, "rev-vdW-DF2": 2.06, "ωB97M-V": 2.13}, {"member": "4", "note": "[surface] + 4 Htfac → [vacancy] + Hf(tfac)₄ + 4 HF. It starts from a rebuilt surface, 1.19 eV below the prepared one in r²SCAN+rVV10, in which the Hf atom has already come out onto the surface, 6.3 Å from its site, and has 6 F as neighbours. An O and an F have also traded sites 8 Å from that atom, which gives 0.2 eV of that gain. The whole face can rebuild to a lower form. Its own record lists a doubt.", "r²SCAN+rVV10": 2.43, "HSE06-D3(BJ)": 2.37, "rev-vdW-DF2": 2.27, "RPBE": 2.7, "ωB97M-V": 2.11}]}]}